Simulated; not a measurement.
{"formula": "Rb2NaYBr6", "space_group": "P2_1/c", "property": "Bader charges", "method": {"name": "r²SCAN+rVV10, with Bader's analysis of the density", "program": "our DFT code", "known_error": "In our tests on over 100 crystals, our DFT code's and VASP's mean charges of an element differed by 0.01 e in the median, and by about 0.3 e at most, in perchlorates, where our DFT code's match a calculation with all the electrons."}, "notes": ["A Bader charge is not an oxidation state: in a salt it's usually smaller, and in an alloy it also counts how the atoms share the space.", "Our own script averages the atoms' charges, and gives any maximum of the density on a bond between two like atoms of a non-metal or metalloid to those atoms.", "The remaining notes are on the crystal's structure and ground state.", "The gap of a halide in r²SCAN+rVV10 is typically 25 to 35% too narrow, by our tests."], "caution": "The crystal's structure or ground state is in some doubt; see the notes after the results.", "structure": {"cell": {"a": 7.619, "b": 7.984, "c": 13.381, "beta": 124.28}, "sites": [["Rb", "4e", 0.2274, 0.0689, 0.75], ["Na", "2a", 0, 0, 0], ["Y", "2d", 0.5, 0, 0.5], ["Br", "4e", 0.1608, 0.1929, 0.4599], ["Br", "4e", 0.2719, 0.7062, 0.462], ["Br", "4e", 0.3331, 0.0104, 0.2543]], "relaxed_in": "r²SCAN+rVV10", "starting_structure": "a calculated one from the Open Quantum Materials Database"}, "values": {"mean_charges_e": {"Rb": 0.86, "Na": 0.87, "Y": 2.09, "Br": -0.78}, "mean_basin_volumes_Å3": {"Rb": 29.1, "Na": 9.3, "Y": 14.6, "Br": 42.1}}, "ground_state": {"method": "r²SCAN+rVV10", "program": "our DFT code", "energy_above_hull_meV_per_atom": 0, "magnetic_order": "none"}, "notes_on_the_results": {"notes": ["The remaining notes are on the crystal's structure and ground state.", "Learned potentials relaxed some other structures of this formula and put them higher, and DFT didn't calculate them, so one may still be lower."]}, "run_times": {"this_property": ["Our DFT code, r²SCAN+rVV10 single point with Bader charges (20 atoms, 60 k-points): 15 s on 16 vCPUs (AMD EPYC)."]}}